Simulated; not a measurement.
{"formula": "Cs2BeHfS4", "space_group": "Fddd", "property": "refractive index and optical absorption", "method": {"name": "r²SCAN+rVV10 by independent particles, moved to HSE06's gap, without excitons, local fields, phonons or spin–orbit coupling", "program": "dft", "known_error": "In our tests on 54 crystals with direct gaps over 1.2 eV, it missed the refractive index measured below the gap by 3% on average, while Abbe numbers were about a quarter too high, and absorption near the edge was often only half the measured."}, "notes": ["The onsets share the error of HSE06's gap. In our tests on 150 semiconductors to which it gave 1 to 4 eV, HSE06 missed the measured gap by 0.3 eV on average, and was up to about 1 eV too narrow in ionic ones.", "The remaining notes are on the crystal's structure and ground state.", "The gap in r²SCAN+rVV10 is typically 20 to 30% too narrow, by our tests."], "structure": {"origin_choice": 2, "cell": {"a": 5.661, "b": 13.914, "c": 24.891}, "sites": [["Cs", "16g", 0.125, 0.125, 0.449], ["Be", "8a", 0.125, 0.125, 0.125], ["Hf", "8b", 0.125, 0.125, 0.625], ["S", "32h", 0.099, 0.2849, 0.325]], "relaxed_in": "r²SCAN+rVV10", "starting_structure": "a calculated one from the Alexandria database"}, "values": {"refractive_index_at_long_wavelengths": 1.98, "electronic_permittivity": 3.91, "refractive_index_at_589_nm": 2.04, "refractive_index_at_589_nm_by_polarisation": {"along a": 2.14, "along b": 2.0, "along c": 1.98}, "birefringence_at_long_wavelengths": 0.137, "birefringence_at_589_nm": 0.161, "abbe_number": 21, "onset_of_direct_absorption_at_1_per_μm_eV": 4.18, "onset_above_band_gap_eV": 0.29, "onset_of_direct_absorption_at_10_per_μm_eV": 4.6, "direct_absorption_at_589_nm_per_μm": 0, "efficiency_of_an_ideal_solar_cell_0.5_μm_thick_by_direct_absorption_percent": 0.0}, "ground_state": {"method": "r²SCAN+rVV10", "program": "dft", "energy_above_hull_meV_per_atom": 85, "magnetic_order": "none"}, "notes_on_the_results": {"notes": ["Every transition is moved up by 0.67 eV, which makes the least direct gap 4.01 eV, as in HSE06. The band gap in HSE06 is 3.89 eV, and without phonons nothing is absorbed between the two.", "The transition across r²SCAN+rVV10's least direct gap, at Γ, is forbidden or nearly so: its Kane energy 2|p|²/m is under 0.01 eV. The first transition at that point whose mean Kane energy is 1 eV or more lies 0.53 eV higher.", "Some polarisation reaches 1 per μm at 4.09 eV, and at 4.57 eV all of them do, a spread of 0.48 eV. By axis, it is first reached at 4.09 eV along a, 4.57 eV along b and 4.45 eV along c.", "Up to 11 eV, the mean ε₂, smoothed by 0.1 eV, has peaks of 5.1 at 5.6 eV, 6.4 at 6.9 eV and 4.1 at 8.3 eV."]}, "run_times": {"this_property": ["HSE06 single point with band energies (16 atoms, 15 k-points, bands at 7 k-points): 35 s on 16 vCPUs (Intel Xeon).", "r²SCAN+rVV10 single point with independent-particle optics (16 atoms, 40 k-points, 166 bands, k·p interpolation between the k-points): 2.3 min on 4 vCPUs (Intel Xeon).", "r²SCAN+rVV10 single point with independent-particle optics (16 atoms, 40 k-points, 1 k-point for the optics, 46 empty bands): 78 s on 4 vCPUs (Intel Xeon).", "Together these used 24 vCPU-minutes."]}}